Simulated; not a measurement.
{"formula": "Ti5MoN6", "space_group": "C2/m", "property": "band gap", "method": {"name": "HSE06, without phonons or spin–orbit coupling", "program": "dft", "known_error": "In our tests HSE06 closed several narrow gaps, of up to 0.3 eV, and an optical one of 0.75 eV. A zero can also be false where the real crystal has a lower symmetry."}, "notes": ["The calculation keeps the crystal's symmetry, so it could miss a gap that needs orbitals or charges to order, or atoms to pair."], "values": {"band_gap_eV": 0.0}, "structure": {"cell": {"a": 5.202, "b": 9.015, "c": 5.184, "beta": 109.38}, "sites": [["Ti", "2a", 0, 0, 0], ["Ti", "4g", 0, 0.3382, 0], ["Ti", "4h", 0, 0.166, 0.5], ["Mo", "2d", 0, 0.5, 0.5], ["N", "4i", 0.2423, 0, 0.7541], ["N", "8j", 0.2438, 0.1721, 0.2453]], "relaxed_in": "r²SCAN", "starting_structure": "a calculated one from the Alexandria database"}, "ground_state": {"method": "r²SCAN", "program": "dft", "energy_above_hull_meV_per_atom": 34, "band_gap_eV": 0.0, "magnetic_order": "none"}, "run_times": {"this_property": ["HSE06 single point with band energies (12 atoms, 135 k-points, bands at 12 k-points): 2.8 min on 16 vCPUs (AMD EPYC).", "HSE06 single point (12 atoms, 135 k-points): 47 s on 16 vCPUs (AMD EPYC).", "Together these used 57 vCPU-minutes."]}}